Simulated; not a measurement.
{"formula": "K2Ac2Hf3O10", "space_group": "I4/mmm", "property": "electric field gradients and quadrupole couplings", "method": {"name": "r²SCAN", "program": "dft", "known_error": "In our tests on 74 crystals, 83 quadrupole couplings of various elements lay typically 10% from the measured ones, and within 25% four times in five, though small ones can be far off."}, "notes": ["The gradients are for atoms at rest. Vzz is the tensor's principal value of largest size. A coupling is the size of eQVzz/h, for the isotope's tabulated quadrupole moment Q (Stone, IAEA, INDC(NDS)-0833, 2021). A site's number counts its element's sites in the structure's order.", "Spin–orbit coupling is left out, which can move the gradients at and beside Hf. In our tests it moved some heavy elements' by next to nothing, and Bi's in Bi₂Se₃ by over half.", "We haven't compared a gradient at Ac with measurement, so the known error doesn't cover it.", "The remaining notes are on the crystal's structure and ground state.", "The gap in r²SCAN is typically 20 to 30% too narrow, by our tests."], "values": {"sites": {"K": {"Vzz_1e21_V_per_m2": 0.36, "asymmetry": 0.0, "Vzz_axis": "along c (towards a neighbouring O)", "isotope": "39K", "quadrupole_coupling_size_MHz": 0.526, "highest_NQR_line_MHz": 0.263}, "Ac": {"Vzz_1e21_V_per_m2": 6.99, "asymmetry": 0.0}, "Hf1": {"Vzz_1e21_V_per_m2": -1.27, "asymmetry": 0.0, "isotope": "177Hf", "quadrupole_coupling_size_MHz": 104, "highest_NQR_line_MHz": 22.2}, "Hf2": {"Vzz_1e21_V_per_m2": -9.2, "asymmetry": 0.0, "isotope": "177Hf", "quadrupole_coupling_size_MHz": 749, "highest_NQR_line_MHz": 161}, "O1": {"Vzz_1e21_V_per_m2": -2.27, "asymmetry": 0.05, "isotope": "17O", "quadrupole_coupling_size_MHz": 1.4, "highest_NQR_line_MHz": 0.421}, "O2": {"Vzz_1e21_V_per_m2": -1.91, "asymmetry": 0.0, "isotope": "17O", "quadrupole_coupling_size_MHz": 1.18, "highest_NQR_line_MHz": 0.355}, "O3": {"Vzz_1e21_V_per_m2": -3.59, "asymmetry": 0.0, "isotope": "17O", "quadrupole_coupling_size_MHz": 2.22, "highest_NQR_line_MHz": 0.667}, "O4": {"Vzz_1e21_V_per_m2": -1.07, "asymmetry": 0.4, "isotope": "17O", "quadrupole_coupling_size_MHz": 0.664, "highest_NQR_line_MHz": 0.193}}}, "structure": {"cell": {"a": 4.082, "c": 31.276}, "sites": [["K", "4e", 0, 0, 0.2873], ["Ac", "4e", 0, 0, 0.4272], ["Hf", "2a", 0, 0, 0], ["Hf", "4e", 0, 0, 0.1416], ["O", "4c", 0, 0.5, 0], ["O", "4e", 0, 0, 0.0657], ["O", "4e", 0, 0, 0.2023], ["O", "8g", 0, 0.5, 0.1264]], "relaxed_in": "r²SCAN", "starting_structure": "a guess, made by putting other elements into another crystal's structure, and relaxing or resizing it with learned potentials"}, "ground_state": {"method": "r²SCAN", "program": "dft", "energy_above_hull_meV_per_atom": 0, "magnetic_order": "none"}, "run_times": {"this_property": ["r²SCAN single point with electric field gradients (17 atoms, 243 k-points): 50 s on 4 vCPUs (Intel Xeon)."]}}